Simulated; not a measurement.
{"formula": "ScSe", "space_group": "Fm-3m", "property": "electron–phonon coupling and superconductivity", "method": {"name": "Harmonic phonons and their coupling to the electrons by linear response in r²SCAN, without spin–orbit coupling, and then the isotropic Eliashberg equations, with an assumed μ* of 0.13, the conventional value (arXiv:cond-mat/9604124), which we take at the phonons' root mean square energy", "program": "dft", "known_error": "In our tests on 39 superconductors it gave 0.3 to 5.5 times the measured transition temperature, and typically 1.3 times, on 20 its λ was typically 1.5 times the value inferred from experiment, and a few metals that hardly superconduct, or don't, got transitions of up to 12 K."}, "notes": ["The mesh of phonons stands for a supercell 19 Å wide. The electrons' smearing of 0.4 eV, with which the phonons were calculated, can hide a weak charge-density wave. For the sums over the Fermi surface, the phonons and their coupling were interpolated onto a much denser mesh.", "Our own script gets the gap at 0 K, which is Δ and not 2Δ, from the isotropic transition by Mitrović's fit, the coherence length from that gap, and the penetration depth from λ and the plasma energy, as means over directions for a crystal without defects.", "The remaining notes are on the crystal's structure and ground state.", "A real form can lie above another if it is made at high pressure or temperature. DFT can also misrank two forms, as r²SCAN puts rutile above anatase, and hcp Co above bcc."], "caution": "Some of these results are doubtful; see the notes after them.", "values": {"electron_phonon_coupling_lambda": 1.46, "lambda_by_the_element_that_moves": {"Sc": 1.06, "Se": 0.4}, "three_lowest_branches_share_of_lambda_percent": 91, "most_strongly_coupled_share_of_the_zone_that_gives_half_of_lambda_percent": 14, "superconducting_temperature_K": 10, "superconducting_temperature_at_other_mu_star_K": {"0.10": 12, "0.16": 8.7}, "superconducting_temperature_anisotropic_K": 11, "superconducting_temperature_by_mcmillans_formula_K": 9.3, "superconducting_temperature_by_allen_and_dynes_formula_K": 10, "superconducting_gap_meV": 1.9, "gap_spread_percent": 62, "london_penetration_depth_nm": 51, "coherence_length_nm": 31, "sommerfeld_coefficient_with_phonon_enhancement_mJ_per_K2_per_mol_of_formula_units": 6.9, "states_of_both_spins_at_fermi_level_per_eV_per_atom": 0.6, "plasma_energy_eV": 6.0, "root_mean_square_fermi_speed_1e6_m_per_s": 0.69, "coupling_weighted_logarithmic_mean_phonon_energy_meV": 8.0, "coupling_weighted_root_mean_square_phonon_energy_meV": 12, "lambda_times_mean_square_phonon_energy_meV2": 210, "phonon_energy_below_which_half_of_lambda_lies_meV": 8.9, "highest_phonon_energy_meV": 30}, "structure": {"cell": {"a": 5.46}, "sites": [["Sc", "4a", 0, 0, 0], ["Se", "4b", 0.5, 0.5, 0.5]], "relaxed_in": "r²SCAN", "starting_structure": "a measured one from the Crystallography Open Database"}, "ground_state": {"method": "r²SCAN", "program": "dft", "energy_above_hull_meV_per_atom": 33, "magnetic_order": "none"}, "notes_on_the_results": {"notes": ["The anisotropic transition temperature is from equations that let the gap vary over the Fermi surface, and follow the density of states away from the Fermi level. At a quarter of that temperature, the middle 90% of the states at the Fermi level have gaps of 1.16 to 2.34 meV, a spread of 62% of their mean.", "With an eighth of the points on the mesh for the Fermi surface, λ comes out 2% lower, and the transition 0.2 K lower. The full mesh's density of states is within 3% of the converged one. There were 2 runs, in which the phonons' mesh, the k-points and the Fermi surface's mesh stood for supercells of the following widths. At 15, 46 and 116 Å, the softest phonons depended much on their interpolation, and λ was 1.28. The run at 19, 39 and 139 Å gave this result. Plainly interpolated, some phonons would be imaginary, and only their correction on a finer mesh of k-points makes them real, so λ is rougher than usual.", "Its λ is over 1.3, and one so large is often overstated. In our test, three compounds with one got about two to four times the λ that measurements give. Spin fluctuations are left out, and if they are strong here they would lower the transition, or remove it.", "The remaining notes are on the crystal's structure and ground state.", "The crystal lies 33 meV per atom above another structure of this formula, one built by analogy with a form of ScTe, in space group P6_3/mmc."]}, "run_times": {"this_property": ["r²SCAN single point (2 atoms, 6×6×6 k-mesh): 4 s on 4 vCPUs (AMD EPYC).", "r²SCAN relaxation, 2 runs (2 atoms, 2 steps): 5 s (13×13×13 k-mesh) and 7 s (17×17×17 k-mesh) on 4 vCPUs (AMD EPYC).", "r²SCAN DFPT electron–phonon coupling with its ground state, Boltzmann resistivity and Eliashberg equations, 2 runs (2 atoms): 13 min (12×12×12 k-mesh, 4×4×4 q-mesh, 30×30×30 fine k- and q-mesh) and 19 min (10×10×10 k-mesh, 5×5×5 q-mesh, 36×36×36 fine k- and q-mesh) on 16 vCPUs (AMD EPYC).", "Together these used 8.5 vCPU-hours."]}}